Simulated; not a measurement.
{"formula": "Ti2Nb2Co", "space_group": "I4/mmm", "property": "plasma frequency and Fermi velocity", "method": {"name": "r²SCAN", "program": "The DFT code and BoltzTraP2 26.3.1", "known_error": "In our tests on 28 metals, its plasma frequencies missed the measured ones by 13% in the median and were mostly too high, most of all in the magnets Fe and FeSn, at 1.7 and 2.6 times the measured."}, "notes": ["BoltzTraP2 interpolated the bands from 840 irreducible k-points. The sums over the Fermi surface are at 300 K, without spin–orbit coupling. The plasma frequency is Drude's, unscreened. All electrons are taken to have one mean free path λ, which isn't calculated. Correlations that make electrons heavier are left out.", "These are the figures of the magnetic order that is given, and can change much with that order.", "The remaining notes are on the crystal's structure and ground state.", "r²SCAN puts the magnetic metals Cr, Fe and Co too low in energy beside many of their compounds, so one that has been made can seem unstable, most of all where that element is among its competing phases.", "r²SCAN can give a metal moments that are too large, or that the real one lacks, and can choose the wrong order."], "values": {"plasma_frequency_eV": 4.28, "rms_fermi_velocity_1e5_m_per_s": 3.56, "resistivity_times_mean_free_path_1e-16_ohm_m2": 10.4, "lowest_plasma_frequency_eV": 2.36, "highest_plasma_frequency_eV": 4.98, "resistivity_times_mean_free_path_along_best_axis_1e-16_ohm_m2": 7.75, "resistivity_times_mean_free_path_along_worst_axis_1e-16_ohm_m2": 31.9}, "structure": {"cell": {"a": 3.156, "c": 15.981}, "sites": [["Ti", "4e", 0, 0, 0.4094], ["Nb", "4e", 0, 0, 0.1984], ["Co", "2a", 0, 0, 0]], "relaxed_in": "r²SCAN", "starting_structure": "a calculated one from the Alexandria database"}, "ground_state": {"method": "r²SCAN", "program": "dft", "energy_above_hull_meV_per_atom": 62, "magnetic_order": "antiferromagnetic"}, "notes_on_the_results": {"notes": ["The plasma frequency is 4.98 eV in the ab plane and 2.36 along c, with a root mean square of 4.28. On their own k-mesh, these sums have 0.88 states per eV and atom at the Fermi level.", "The resistivity times λ is 7.75 × 10⁻¹⁶ Ω m² in the ab plane and 31.9 along c, with a harmonic mean of 10.4."]}, "run_times": {"this_property": ["r²SCAN single point with band energies, 8 runs (10 atoms, 576 k-points, spin-polarised): from 13 s (bands at 330 k-points) to 80 s (bands at 320 k-points) on 16 vCPUs, summing to 3.7 min.", "BoltzTraP2, band interpolation and Boltzmann transport, 4 runs (10 atoms, 24 bands): from 6 s (63 irreducible k-points) to 12 s (840 irreducible k-points) on 4 vCPUs (Intel Xeon), summing to 32 s.", "Together these used 61 vCPU-minutes."]}}